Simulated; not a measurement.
{"formula": "ZnAu2F8", "space_group": "P4/mcc", "property": "orbital make-up of the electronic states", "method": {"name": "r²SCAN, with Löwdin's projections of the states", "program": "our DFT code", "known_error": "In our tests on 61 crystals, our DFT code and VASP agreed within 0.05 eV on a centre and 1 point on a share nine times in ten, but another choice of orbitals often changes a share by 10 to 60% of itself, and typically moves a centre by 0.1 eV, or by 0.3 for an early metal's d and 0.7 for a metal's p."}, "notes": ["Our DFT code projects the states on free atoms' orbitals, made orthogonal by Löwdin's method, and our own script averages over energy, so counts and shares are approximate.", "A shell's centre is the mean energy of the middle 80% of its filled states, over all its element's atoms, and its marks are the means around their 10% and 90% points. Its count includes its share of the bonds, so a formally empty shell has one too.", "What a shell has below the lowest energy that is counted, as in the 2s bands of N, O and F, is left out, so its count can be short.", "In our tests against measurement (in arXiv:1505.05245 and arXiv:2007.11150), r²SCAN put the d states of Zn and Cd 1.6 to 3.2 eV too high.", "Energies are from the valence-band top, and states are counted down to −12 eV, or −17 for Zn 3d. A shell may have gaps between its marks, so its centre is a mean and needn't be a level. Weight in a distant band can pull a mark far out, and the centre too.", "The shares of the highest filled and the lowest empty state are means over any states that are degenerate with them. Those within 0.3 eV can differ, since a flatter band nearby can outweigh that state.", "The rest of the states lies in shells that aren't named, such as most elements' outer s, or in no orbital, as between the atoms. Most metals' empty p shells aren't projected on, so their neighbours' counts and shares take in part of that weight.", "These states are calculated without spin–orbit coupling, which would split Au 5d.", "The remaining notes are on the crystal's structure and ground state.", "In our tests on compounds of Rh, Ir, Pd, Pt or Au with oxygen or a halogen, the gap in r²SCAN was typically 30 to 50% narrower than HSE06's, which may itself be too wide."], "values": {"filled_shells": {"Zn 3d": {"electrons_per_atom": 10.0, "centre_eV": -3.81, "lower_mark_eV": -5.1, "upper_mark_eV": -2.4}, "Au 5d": {"electrons_per_atom": 8.6, "centre_eV": -2.76, "lower_mark_eV": -6.1, "upper_mark_eV": -0.4}, "F 2p": {"electrons_per_atom": 5.6, "centre_eV": -3.1, "lower_mark_eV": -5.8, "upper_mark_eV": -0.8}}, "shares_within_0.3_eV_of_the_valence_band_top_percent": {"F 2p": 54, "Au 5d": 43, "the rest": 3}, "shares_within_0.3_eV_of_the_conduction_band_bottom_percent": {"Au 5d": 51, "F 2p": 41, "the rest": 9}, "shares_of_the_highest_filled_state_percent": {"F 2p": 55, "Au 5d": 42, "the rest": 2}, "shares_of_the_lowest_empty_state_percent": {"Au 5d": 50, "F 2p": 38, "the rest": 12}}, "structure": {"cell": {"a": 5.623, "c": 9.868}, "sites": [["Zn", "2a", 0, 0, 0.25], ["Au", "4e", 0, 0.5, 0], ["F", "16n", 0.1415, 0.2954, 0.1359]], "relaxed_in": "r²SCAN", "starting_structure": "a guess, made by putting other elements into another crystal's structure, and relaxing or resizing it with learned potentials"}, "ground_state": {"method": "r²SCAN", "program": "our DFT code", "energy_above_hull_meV_per_atom": 24, "magnetic_order": "none"}, "notes_on_the_results": {"notes": ["The remaining notes are on the crystal's structure and ground state.", "The crystal lies 24 meV per atom above another structure of this formula, a measured one (COD 1510406) in space group P2_1/c."]}, "run_times": {"this_property": ["Our DFT code, r²SCAN single point with density of states (22 atoms, 75 k-points, 600-point k-mesh for the density of states): 17 s on 16 vCPUs (AMD EPYC)."]}}